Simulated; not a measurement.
{"formula": "BaCa6", "space_group": "C2/m", "property": "magnetic ground state among collinear orders", "method": {"name": "r²SCAN", "program": "dft", "known_error": "On metals with no moment on V to Ni or in an f shell in our tests, it told rightly whether a magnet has a net moment or is an antiferromagnet in 4 of 7, gave moments to 7 of 18 that have no magnetic order, and made weak magnets' moments several times too large. Its competing phases and elements may have used any of our builds. Put on one zero, their energies agreed within 0.13 meV per atom in nine of ten, but about one magnetic run in fifty ended in another state."}, "notes": ["The moments are spins alone, and a site's is that within a sphere whose radius is about 0.4 of its atom's shortest bond."], "caution": "Some of these results are doubtful; see the notes after them.", "structure": {"cell": {"a": 17.613, "b": 4.001, "c": 9.843, "beta": 111.61}, "sites": [["Ba", "2a", 0, 0, 0], ["Ca", "4i", 0.1453, 0, 0.4264], ["Ca", "4i", 0.2778, 0, 0.8529], ["Ca", "4i", 0.4265, 0, 0.2978]], "relaxed_in": "r²SCAN", "starting_structure": "a calculated one from the Alexandria database"}, "values": {"magnetic_order": "antiferromagnetic", "kind_of_order_is_decided_in_this_method": true, "net_moment_μB_per_formula_unit": 0.0}, "ground_state": {"method": "r²SCAN", "program": "dft", "energy_above_hull_meV_per_atom": 16}, "notes_on_the_results": {"notes": ["By their coarse meshes of k-points, the list's energies can be several meV off.", "The crystal's relaxation began in space group R-3 with 7 atoms in the primitive cell, and didn't keep that symmetry.", "Spins are parallel out to 8.00 Å, and opposed in all of the Ba–Ba pairs at 9.03 Å and in none at 9.84 Å. The spins form alternating (100) layers, 8.2 Å apart. DFT often gives a metal weak moments that the real one lacks, so this one's may not be real.", "This is the lowest state found from five collinear starts. The list's distances and energies, per Ba, are from rougher runs with fewer k-points, on the structure relaxed from parallel spins. With the two compared states relaxed and with the full k-points, this state lies 94 meV per Ba below parallel spins. Most of the moment lies outside the spheres of the atoms that count as magnetic, so these energies aren't couplings between those atoms' spins.", "This order ends lower than in the list, after a relaxation that strains the crystal by up to 23.2% and shifts atoms by up to 0.14 Å.", "A start with parallel spins that is relaxed from this order's structure ends 35 meV per Ba above it. So the larger difference holds a change of structure, and isn't only a coupling of the spins."]}}